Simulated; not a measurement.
{"formula": "Zr3SiO8", "space_group": "I-42m", "property": "spin–orbit splittings at the band edges", "method": {"name": "r²SCAN with spin–orbit coupling", "program": "dft", "known_error": "In our tests on 11 semiconductors with no atom heavier than tellurium, r²SCAN's split-off energies were typically 5% under the measured ones (in Carrier and Wei, arXiv:cond-mat/0403409), while its gaps are usually too narrow, and its spin splittings have had only one test against measurement (Sakano et al., arXiv:1205.3005)."}, "notes": ["The bands, and so the gap, were made self-consistent with spin–orbit coupling, with no atom moved.", "Coordinates of k are in the reciprocal axes of the conventional cell.", "The remaining notes are on the crystal's structure and ground state.", "The gap in r²SCAN is typically 20 to 30% too narrow, by our tests."], "structure": {"cell": {"a": 4.966, "c": 10.455}, "sites": [["Zr", "2a", 0, 0, 0], ["Zr", "4d", 0, 0.5, 0.25], ["Si", "2b", 0, 0, 0.5], ["O", "8i", 0.1893, 0.1893, 0.1613], ["O", "8i", 0.201, 0.201, 0.4161]], "relaxed_in": "r²SCAN", "starting_structure": "a calculated one from the Open Quantum Materials Database"}, "values": {"r²SCAN_gap_without_the_coupling_eV": 4.53, "r²SCAN_gap_with_the_coupling_eV": 4.53, "valence_top_at": "zone-boundary point k = (0, 0, 1)", "conduction_bottom_at": "zone-boundary point k = (0.5, 0.5, 0)", "valence_spin_splitting_meV": 0, "valence_spin_splitting_coefficient_α_eV_Å": "under 0.05", "conduction_spin_splitting_meV": 0, "conduction_spin_splitting_coefficient_α_eV_Å": "under 0.05"}, "ground_state": {"method": "r²SCAN", "program": "dft", "energy_above_hull_meV_per_atom": 47, "magnetic_order": "none"}, "notes_on_the_results": {"notes": ["Without the coupling, neither edge is a threefold level that lies clear of the other bands, so no split-off energy is given.", "Spins at the valence edge: the band's two branches lie within 1 meV of each other. Near the zone-boundary point k = (0, 0, 1) they have no splitting that is linear in k, or one with a coefficient under 0.05 eV Å.", "Spins at the conduction edge: the band's two branches lie within 1 meV of each other. Near the zone-boundary point k = (0.5, 0.5, 0) they have no splitting that is linear in k, or one with a coefficient under 0.05 eV Å."]}, "run_times": {"this_property": ["r²SCAN+SOC single point with band energies (12 atoms, 75 k-points, with a search for the band edges over many further k-points): 15 s on 16 vCPUs (AMD EPYC)."]}}